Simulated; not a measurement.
{"formula": "Ba4Te3Se", "space_group": "Pmmm", "property": "phonon spectrum", "method": {"name": "harmonic phonons by finite displacements in r²SCAN+rVV10", "program": "The DFT code for the forces and phonopy 4.13 for the interpolation, with our own scripts for the force constants and sums", "known_error": "In our tests of r²SCAN on insulators without moments, the highest optical frequency at Γ, without any longitudinal shift, was typically 1.3% from the measured one (91 crystals) and the entropy at 298 K 1.2% (62), with nine in ten within about 6 and 4%, but one soft polar mode was 30% too low."}, "notes": ["The force constants are from frozen waves at 8 distinct wavevectors, on a superlattice that is at least 9 Å across.", "The LO–TO splitting is from Born charges and ε∞ found by perturbation theory with r²SCAN.", "The optical frequencies at Γ are without the shift of the longitudinal modes.", "On a superlattice under 10 Å across the displacements may be off by 5% or more, since it has few of the long waves on which they rest.", "The sums over the modes are given whether or not the crystal survives to each temperature, and leave out anharmonicity and thermal expansion.", "An instability between the calculated wavevectors could be missed, as could a weak one to a uniform strain.", "The Debye temperature is that of a Debye spectrum with the same mean frequency, and can lie far from the usual one, which rests on the sound waves.", "The dispersion's lines are in the reciprocal axes of the conventional cell, and run from Γ up to the wave that doubles the primitive cell. A point with * is interpolated, which is least sure for the lowest branches, and can make a real mode imaginary. At ζ = 0 the longitudinal modes have their shift for that direction. On a superlattice under 10 Å across, a low mode with * can be off by half or more, as one was in our test of HfVGe.", "Wavevectors q are in the reciprocal axes of the conventional cell.", "The values leave out spin–orbit coupling.", "The remaining notes are on the crystal's structure and ground state.", "The gap in r²SCAN+rVV10 is typically 20 to 30% too narrow, by our tests.", "With spin–orbit coupling a gap in r²SCAN+rVV10 is usually too narrow, so it needn't be nearer the real one than the gap without."], "values": {"has_imaginary_modes": false, "highest_frequency_cm-1": 151, "optical_frequencies_at_gamma_cm-1": [44, 44, 48, 49, 64, 67, 78, 83, 83, 88, 91, 92, 100, 100, 109, 110, 110, 111, 113, 114, 124], "highest_longitudinal_frequency_at_gamma_cm-1": 151, "frequencies_at_zone_boundary_cm-1": {"q = (0, 0, 1/2)": [26, 27, 41, 43, 55, 55, 56, 61, 62, 64, 74, 76, 83, 84, 99, 102, 106, 107, 109, 112, 113, 114, 136, 148], "q = (0, 1/2, 0)": [31, 32, 33, 33, 58, 64, 80, 81, 82, 82, 82, 86, 89, 89, 95, 100, 107, 110, 111, 111, 113, 115, 124, 125], "q = (1/2, 0, 0)": [43, 43, 44, 44, 48, 52, 65, 70, 71, 78, 79, 87, 89, 92, 93, 100, 101, 110, 111, 111, 113, 115, 116, 126], "q = (1/2, 0, 1/2)": [43, 45, 47, 52, 55, 60, 61, 64, 76, 78, 78, 80, 89, 93, 97, 100, 109, 110, 110, 110, 112, 112, 112, 122], "q = (0, 1/2, 1/2)": [45, 50, 52, 53, 55, 60, 62, 62, 73, 84, 86, 90, 91, 91, 93, 96, 98, 100, 102, 107, 120, 128, 132, 134], "q = (1/2, 1/2, 1/2)": [51, 59, 67, 67, 69, 71, 72, 73, 78, 86, 90, 90, 95, 95, 95, 97, 98, 102, 104, 110, 112, 113, 115, 121], "q = (1/2, 1/2, 0)": [55, 57, 57, 63, 64, 65, 81, 82, 85, 85, 87, 87, 88, 92, 93, 95, 97, 101, 107, 114, 115, 116, 116, 125]}, "dispersion_cm-1": {"(ζ, 0, 0)": {"ζ = 0": [0, 0, 0, 44, 44, 48, 49, 64, 67, 78, 83, 86, 88, 91, 92, 100, 105, 109, 110, 111, 113, 114, 124, 150], "ζ = 1/8*": [14, 22, 30, 48, 48, 48, 53, 65, 66, 72, 82, 83, 87, 91, 96, 103, 106, 109, 109, 109, 112, 114, 120, 148], "ζ = 1/4*": [28, 42, 46, 47, 56, 57, 61, 62, 63, 72, 78, 80, 87, 89, 97, 104, 105, 106, 109, 110, 112, 114, 115, 143], "ζ = 3/8*": [39, 44, 46, 49, 49, 58, 58, 71, 73, 74, 79, 81, 87, 93, 96, 99, 102, 106, 110, 112, 113, 114, 115, 134], "ζ = 1/2": [43, 43, 44, 44, 48, 52, 65, 70, 71, 78, 79, 87, 89, 92, 93, 100, 101, 110, 111, 111, 113, 115, 116, 126]}, "(0, ζ, 0)": {"ζ = 0": [0, 0, 0, 44, 44, 48, 49, 64, 71, 78, 83, 88, 89, 91, 92, 100, 100, 110, 111, 111, 113, 114, 124, 149], "ζ = 1/8*": [9, 9, 24, 43, 43, 52, 53, 64, 74, 78, 83, 88, 89, 91, 94, 100, 101, 109, 109, 110, 111, 115, 125, 147], "ζ = 1/4*": [18, 18, 41, 41, 45, 58, 63, 64, 79, 80, 83, 88, 92, 92, 99, 100, 101, 104, 106, 110, 111, 116, 126, 141], "ζ = 3/8*": [26, 26, 37, 37, 57, 64, 68, 74, 80, 82, 83, 89, 91, 96, 96, 100, 102, 105, 109, 111, 111, 116, 126, 132], "ζ = 1/2": [31, 32, 33, 33, 58, 64, 80, 81, 82, 82, 82, 86, 89, 89, 95, 100, 107, 110, 111, 111, 113, 115, 124, 125]}, "(0, 0, ζ)": {"ζ = 0": [0, 0, 0, 44, 44, 48, 49, 64, 67, 78, 83, 83, 88, 92, 95, 100, 105, 109, 111, 111, 113, 114, 120, 151], "ζ = 1/8*": [7, 11, 15, 44, 45, 47, 53, 62, 67, 76, 82, 83, 86, 91, 99, 100, 104, 108, 109, 110, 113, 114, 124, 151], "ζ = 1/4*": [13, 22, 29, 38, 48, 54, 57, 58, 66, 71, 77, 83, 83, 96, 96, 100, 103, 109, 109, 109, 113, 114, 130, 150], "ζ = 3/8*": [20, 32, 33, 43, 50, 54, 60, 63, 65, 65, 68, 83, 84, 86, 99, 101, 106, 108, 109, 111, 113, 114, 134, 149], "ζ = 1/2": [26, 27, 41, 43, 55, 55, 56, 61, 62, 64, 74, 76, 83, 84, 99, 102, 106, 107, 109, 112, 113, 114, 136, 148]}}, "density_of_states": {"bin_width_cm-1": 10, "percent_of_modes": [0, 0, 1, 3, 7, 10, 11, 9, 13, 12, 15, 13, 3, 2, 1, 0]}, "mean_frequency_cm-1": 85, "mean_frequency_by_element_cm-1": {"Ba": 82, "Te": 85, "Se": 95}, "debye_temperature_of_the_mean_frequency_K": 163, "widest_gap_cm-1": 0, "zero_point_energy_meV_per_atom": 15.8, "vibrational_free_energy_meV_per_atom": {"50 K": 14, "100 K": 5, "200 K": -28, "298 K": -73, "600 K": -256, "1000 K": -558}, "vibrational_entropy_J_per_K_mol_atoms": {"50 K": 9.7, "100 K": 23.0, "200 K": 39.1, "298 K": 48.8, "600 K": 66.1, "1000 K": 78.8}, "isochoric_heat_capacity_J_per_K_mol_atoms": {"50 K": 15.5, "100 K": 21.9, "200 K": 24.1, "298 K": 24.6, "600 K": 24.8, "1000 K": 24.9}, "isochoric_specific_heat_at_298_K_J_per_g_K": 0.194, "mean_on_site_force_constant_N_per_m": {"Ba": 61, "Te": 60, "Se": 44}, "rms_displacement_along_one_axis_at_298_K_Å": {"Ba": 0.112, "Te": 0.111, "Se": 0.118}, "rms_displacement_along_one_axis_at_0_K_Å": {"Ba": 0.042, "Te": 0.042, "Se": 0.049}, "rms_displacement_by_axis_at_298_K_Å": {"Ba": {"a": 0.111, "b": 0.115, "c": 0.111}, "Te": {"a": 0.111, "b": 0.11, "c": 0.111}, "Se": {"a": 0.112, "b": 0.126, "c": 0.115}}}, "structure": {"cell": {"a": 4.881, "b": 6.93, "c": 9.795}, "sites": [["Ba", "1a", 0, 0, 0], ["Ba", "1c", 0, 0, 0.5], ["Ba", "2t", 0.5, 0.5, 0.2628], ["Te", "1e", 0, 0.5, 0], ["Te", "2s", 0.5, 0, 0.2519], ["Se", "1g", 0, 0.5, 0.5]], "relaxed_in": "r²SCAN+rVV10", "starting_structure": "a calculated one from the Open Quantum Materials Database"}, "ground_state": {"method": "r²SCAN+rVV10", "program": "dft", "energy_above_hull_meV_per_atom": 17, "magnetic_order": "none"}, "notes_on_the_results": {"notes": ["The zone's boundary is listed only where a wave doubles the cell. The softest mode there has 51% of its kinetic energy on Ba and 49% on Te, and moves the atoms mostly along b.", "The spectrum has no gap wider than 6 cm⁻¹."]}, "run_times": {"this_property": ["r²SCAN+rVV10 single point (8 atoms, 96 k-points): 15 s on 4 vCPUs (AMD EPYC).", "r²SCAN+rVV10 single point, 43 runs: from 9 s (8 atoms, 96 k-points) to 51 s (16 atoms, 48 k-points) on 16 vCPUs, summing to 16 min.", "r²SCAN DFPT permittivity and Born charges with their ground state (8 atoms, 48 k-points, further k-points of its own for the field's response): 36 s on 16 vCPUs (AMD EPYC).", "phonopy, phonon spectrum and thermal properties from given force constants (8 atoms): 2 s on 4 vCPUs (AMD EPYC).", "phonopy, phonon density of states from given force constants (8 atoms): 2 s on 4 vCPUs (AMD EPYC).", "phonopy, phonon dispersion from given force constants (8 atoms): 1 s on 4 vCPUs (AMD EPYC).", "Together these used 4.4 vCPU-hours."]}}